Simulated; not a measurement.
{"material": "amorphous B₀.₈Y₀.₂O₁.₅ on 4H-SiC", "family": "amorphous insulators on GaN and silicon carbide", "design": {"channel": "4H-SiC", "host": "B", "guest": "Y", "share": 0.2, "nitrogen": 0}, "what": "one periodic stack of amorphous B₀.₈Y₀.₂O₁.₅ and 4H-SiC(0001), with two interfaces", "formula": "Y9B37C120H24O81Si120", "method": "Quenched from the melt with the learned potential PET-MAD, and partly relaxed in r²SCAN with the channel's inner planes held. The barriers use this stack's line-up, HSE06 edges for the channel, and dielectric-dependent PBE0 edges for the vibrating glass. The channel is two mirrored halves, whose backs are capped with hydrogen and face each other across a gap.", "check_against_measurements": {"summary": "Barriers for holes were compared with 18 photoemission values from three groups, mostly of simple oxides on GaN. A change of insulator within one group's values was 0.63 eV off, against 1.03 eV for predicting no change, but among the metal oxides alone it was hardly better than predicting no change. Barriers for electrons failed the same check (1.6 eV off, no better than no change), and oxynitrides, the interface's own dipole and the other properties are unchecked.", "properties": {"barrier for holes": {"bar": "missed, with an error in a change of 0.63 eV, where 0.5 was allowed and predicting no change gives 1.03", "least_change_taken_as_resolved": "0.65 eV"}}, "failed": {"barrier for electrons": "an error in a change of 1.63 eV, against a bar of 0.50 and 1.60 for predicting no change"}}, "known_limit": "Against 12 measured cases on GaN and SiC, ten of this method's conduction edges were within about 0.8 eV, as often high as low. MgO's was about 3 eV too low, and that of an oxide of Al and Ti 1.5 eV too high. So a change in the barrier for electrons between insulators was no better than predicting none.", "caveats": ["By our own rule, a cell is partly crystallised if its cations' strongest Bragg peak is over half a perfect crystal's. Glassy ones have 0.15 to 0.4 of it, and some lie between.", "The hybrid's gaps of these glasses can miss those of real films by about 2 eV either way. Silica's is 9.9 eV against a measured 8.9 (Afanas'ev and Stesmans, 2000), and MgO's barriers on GaN are 2.3 eV for holes and 0.1 for electrons, against a measured 1.2 and 2.8 (Supardan and colleagues, 2019)."], "quench_ps": 13.8, "partly_crystallised": false, "strongest_bragg_peak_of_the_cations": 0.154, "barriers_ev": {"electrons": 2.427, "holes": 2.872}, "r2scan_gap_at_one_k_point_ev": 2.574, "largest_force_left_ev_angstrom": 0.036, "structure_from_learned_potential": {"lattice_angstrom": [[9.228, 5.328, 0.0], [-9.228, 5.328, 0.0], [0.0, 0.0, 46.847]], "sites_fractional": [["Si", 0.0025, 0.5056, 0.5863], ["Si", 0.1653, 0.8318, 0.5861], ["Si", 0.9993, 0.0034, 0.5883], ["Si", 0.167, 0.332, 0.5871], ["Si", 0.3342, 0.6689, 0.5866], ["Si", 0.3323, 0.1673, 0.5865], ["Si", 0.5026, 0.5029, 0.583], ["Si", 0.6668, 0.8305, 0.5831], ["Si", 0.5067, 0.0093, 0.5836], ["Si", 0.6686, 0.3335, 0.584], ["Si", 0.843, 0.6689, 0.5859], ["Si", 0.8278, 0.1684, 0.5855], ["C", 0.1688, 0.6684, 0.5717], ["C", 0.333, 0.9994, 0.5727], ["C", 0.1651, 0.1666, 0.5725], ["C", 0.3329, 0.5012, 0.5722], ["C", 0.5009, 0.8355, 0.5721], ["C", 0.5003, 0.3341, 0.572], ["C", 0.6734, 0.6675, 0.5709], ["C", 0.8328, 0.0017, 0.5729], ["C", 0.6684, 0.17, 0.5691], ["C", 0.8357, 0.5015, 0.5716], ["C", 0.0029, 0.8385, 0.5725], ["C", 0.0002, 0.3354, 0.5737], ["Si", 0.167, 0.6669, 0.5316], ["Si", 0.3324, 0.9994, 0.5318], ["Si", 0.166, 0.1663, 0.5321], ["Si", 0.3323, 0.4998, 0.5317], ["Si", 0.4996, 0.8335, 0.5313], ["Si", 0.4996, 0.333, 0.5314], ["Si", 0.6687, 0.6668, 0.5309], ["Si", 0.8337, 0.0006, 0.5318], ["Si", 0.6672, 0.1672, 0.5302], ["Si", 0.834, 0.5004, 0.5314], ["Si", 0.0007, 0.8348, 0.5319], ["Si", 0.0001, 0.334, 0.5322], ["C", 0.1667, 0.5, 0.5179], ["C", 0.3333, 0.8333, 0.5179], ["C", 0.1667, 1.0, 0.5179], ["C", 0.3333, 0.3333, 0.5179], ["C", 0.5, 0.6667, 0.5179], ["C", 0.5, 0.1667, 0.5179], ["C", 0.6667, 0.5, 0.5179], ["C", 0.8333, 0.8333, 0.5179], ["C", 0.6667, 1.0, 0.5179], ["C", 0.8333, 0.3333, 0.5179], ["C", 0.0, 0.6667, 0.5179], ["C", 0.0, 0.1667, 0.5179], ["Si", 0.1667, 0.5, 0.4775], ["Si", 0.3333, 0.8333, 0.4775], ["Si", 0.1667, 1.0, 0.4775], ["Si", 0.3333, 0.3333, 0.4775], ["Si", 0.5, 0.6667, 0.4775], ["Si", 0.5, 0.1667, 0.4775], ["Si", 0.6667, 0.5, 0.4775], ["Si", 0.8333, 0.8333, 0.4775], ["Si", 0.6667, 1.0, 0.4775], ["Si", 0.8333, 0.3333, 0.4775], ["Si", 0.0, 0.6667, 0.4775], ["Si", 0.0, 0.1667, 0.4775], ["C", 0.1667, 0.6667, 0.464], ["C", 0.3333, 0.0, 0.464], ["C", 0.1667, 0.1667, 0.464], ["C", 0.3333, 0.5, 0.464], ["C", 0.5, 0.8333, 0.464], ["C", 0.5, 0.3333, 0.464], ["C", 0.6667, 0.6667, 0.464], ["C", 0.8333, 0.0, 0.464], ["C", 0.6667, 0.1667, 0.464], ["C", 0.8333, 0.5, 0.464], ["C", 0.0, 0.8333, 0.464], ["C", 0.0, 0.3333, 0.464], ["Si", 0.1667, 0.6667, 0.4237], ["Si", 0.3333, 0.0, 0.4237], ["Si", 0.1667, 0.1667, 0.4237], ["Si", 0.3333, 0.5, 0.4237], ["Si", 0.5, 0.8333, 0.4237], ["Si", 0.5, 0.3333, 0.4237], ["Si", 0.6667, 0.6667, 0.4237], ["Si", 0.8333, 0.0, 0.4237], ["Si", 0.6667, 0.1667, 0.4237], ["Si", 0.8333, 0.5, 0.4237], ["Si", 0.0, 0.8333, 0.4237], ["Si", 0.0, 0.3333, 0.4237], ["C", 1.0, 0.5, 0.4104], ["C", 0.1667, 0.8333, 0.4104], ["C", 0.0, 0.0, 0.4104], ["C", 0.1667, 0.3333, 0.4104], ["C", 0.3333, 0.6667, 0.4104], ["C", 0.3333, 0.1667, 0.4104], ["C", 0.5, 0.5, 0.4104], ["C", 0.6667, 0.8333, 0.4104], ["C", 0.5, 1.0, 0.4104], ["C", 0.6667, 0.3333, 0.4104], ["C", 0.8333, 0.6667, 0.4104], ["C", 0.8333, 0.1667, 0.4104], ["Si", 1.0, 0.5, 0.37], ["Si", 0.1667, 0.8333, 0.37], ["Si", 0.0, 0.0, 0.37], ["Si", 0.1667, 0.3333, 0.37], ["Si", 0.3333, 0.6667, 0.37], ["Si", 0.3333, 0.1667, 0.37], ["Si", 0.5, 0.5, 0.37], ["Si", 0.6667, 0.8333, 0.37], ["Si", 0.5, 1.0, 0.37], ["Si", 0.6667, 0.3333, 0.37], ["Si", 0.8333, 0.6667, 0.37], ["Si", 0.8333, 0.1667, 0.37], ["C", 0.1667, 0.6667, 0.3565], ["C", 0.3333, 0.0, 0.3565], ["C", 0.1667, 0.1667, 0.3565], ["C", 0.3333, 0.5, 0.3565], ["C", 0.5, 0.8333, 0.3565], ["C", 0.5, 0.3333, 0.3565], ["C", 0.6667, 0.6667, 0.3565], ["C", 0.8333, 0.0, 0.3565], ["C", 0.6667, 0.1667, 0.3565], ["C", 0.8333, 0.5, 0.3565], ["C", 0.0, 0.8333, 0.3565], ["C", 0.0, 0.3333, 0.3565], ["H", 0.1667, 0.6667, 0.3337], ["H", 0.3333, 0.0, 0.3337], ["H", 0.1667, 0.1667, 0.3337], ["H", 0.3333, 0.5, 0.3337], ["H", 0.5, 0.8333, 0.3337], ["H", 0.5, 0.3333, 0.3337], ["H", 0.6667, 0.6667, 0.3337], ["H", 0.8333, 0.0, 0.3337], ["H", 0.6667, 0.1667, 0.3337], ["H", 0.8333, 0.5, 0.3337], ["H", 0.0, 0.8333, 0.3337], ["H", 0.0, 0.3333, 0.3337], ["Si", 0.9953, 0.5033, 0.0009], ["Si", 0.1698, 0.837, 0.9998], ["Si", 0.0047, 0.0076, 0.0009], ["Si", 0.1692, 0.3442, 0.0013], ["Si", 0.333, 0.6658, 0.0003], ["Si", 0.3279, 0.1699, 0.0004], ["Si", 0.5025, 0.5011, 0.0004], ["Si", 0.6664, 0.8407, 0.9992], ["Si", 0.504, 0.0012, 0.9994], ["Si", 0.6612, 0.3385, 0.9992], ["Si", 0.8397, 0.6697, 0.0003], ["Si", 0.8376, 0.1733, 0.9988], ["C", 0.1663, 0.6684, 0.0132], ["C", 0.3364, 0.0043, 0.0123], ["C", 0.1667, 0.1746, 0.0145], ["C", 0.3383, 0.5042, 0.0142], ["C", 0.4985, 0.8337, 0.0136], ["C", 0.4966, 0.3334, 0.0139], ["C", 0.6705, 0.6724, 0.0115], ["C", 0.8346, 0.0039, 0.0129], ["C", 0.6679, 0.1722, 0.0119], ["C", 0.8292, 0.5004, 0.0143], ["C", 0.0034, 0.8381, 0.0134], ["C", 0.0008, 0.3395, 0.0137], ["Si", 0.1666, 0.667, 0.0537], ["Si", 0.3342, 0.0007, 0.0533], ["Si", 0.1667, 0.1684, 0.0542], ["Si", 0.3344, 0.5006, 0.0541], ["Si", 0.4996, 0.8332, 0.0537], ["Si", 0.4992, 0.3329, 0.0539], ["Si", 0.6675, 0.6681, 0.0531], ["Si", 0.8334, 0.0007, 0.0534], ["Si", 0.667, 0.168, 0.053], ["Si", 0.8322, 0.4994, 0.0541], ["Si", 0.0005, 0.834, 0.0537], ["Si", 0.9998, 0.3341, 0.0539], ["C", 0.1667, 0.5, 0.0671], ["C", 0.3333, 0.8333, 0.0671], ["C", 0.1667, 1.0, 0.0671], ["C", 0.3333, 0.3333, 0.0671], ["C", 0.5, 0.6667, 0.0671], ["C", 0.5, 0.1667, 0.0671], ["C", 0.6667, 0.5, 0.0671], ["C", 0.8333, 0.8333, 0.0671], ["C", 0.6667, 1.0, 0.0671], ["C", 0.8333, 0.3333, 0.0671], ["C", 0.0, 0.6667, 0.0671], ["C", 0.0, 0.1667, 0.0671], ["Si", 0.1667, 0.5, 0.1075], ["Si", 0.3333, 0.8333, 0.1075], ["Si", 0.1667, 1.0, 0.1075], ["Si", 0.3333, 0.3333, 0.1075], ["Si", 0.5, 0.6667, 0.1075], ["Si", 0.5, 0.1667, 0.1075], ["Si", 0.6667, 0.5, 0.1075], ["Si", 0.8333, 0.8333, 0.1075], ["Si", 0.6667, 1.0, 0.1075], ["Si", 0.8333, 0.3333, 0.1075], ["Si", 0.0, 0.6667, 0.1075], ["Si", 0.0, 0.1667, 0.1075], ["C", 0.1667, 0.6667, 0.121], ["C", 0.3333, 0.0, 0.121], ["C", 0.1667, 0.1667, 0.121], ["C", 0.3333, 0.5, 0.121], ["C", 0.5, 0.8333, 0.121], ["C", 0.5, 0.3333, 0.121], ["C", 0.6667, 0.6667, 0.121], ["C", 0.8333, 0.0, 0.121], ["C", 0.6667, 0.1667, 0.121], ["C", 0.8333, 0.5, 0.121], ["C", 0.0, 0.8333, 0.121], ["C", 0.0, 0.3333, 0.121], ["Si", 0.1667, 0.6667, 0.1613], ["Si", 0.3333, 0.0, 0.1613], ["Si", 0.1667, 0.1667, 0.1613], ["Si", 0.3333, 0.5, 0.1613], ["Si", 0.5, 0.8333, 0.1613], ["Si", 0.5, 0.3333, 0.1613], ["Si", 0.6667, 0.6667, 0.1613], ["Si", 0.8333, 0.0, 0.1613], ["Si", 0.6667, 0.1667, 0.1613], ["Si", 0.8333, 0.5, 0.1613], ["Si", 0.0, 0.8333, 0.1613], ["Si", 0.0, 0.3333, 0.1613], ["C", 1.0, 0.5, 0.1746], ["C", 0.1667, 0.8333, 0.1746], ["C", 0.0, 0.0, 0.1746], ["C", 0.1667, 0.3333, 0.1746], ["C", 0.3333, 0.6667, 0.1746], ["C", 0.3333, 0.1667, 0.1746], ["C", 0.5, 0.5, 0.1746], ["C", 0.6667, 0.8333, 0.1746], ["C", 0.5, 1.0, 0.1746], ["C", 0.6667, 0.3333, 0.1746], ["C", 0.8333, 0.6667, 0.1746], ["C", 0.8333, 0.1667, 0.1746], ["Si", 1.0, 0.5, 0.215], ["Si", 0.1667, 0.8333, 0.215], ["Si", 0.0, 0.0, 0.215], ["Si", 0.1667, 0.3333, 0.215], ["Si", 0.3333, 0.6667, 0.215], ["Si", 0.3333, 0.1667, 0.215], ["Si", 0.5, 0.5, 0.215], ["Si", 0.6667, 0.8333, 0.215], ["Si", 0.5, 1.0, 0.215], ["Si", 0.6667, 0.3333, 0.215], ["Si", 0.8333, 0.6667, 0.215], ["Si", 0.8333, 0.1667, 0.215], ["C", 0.1667, 0.6667, 0.2284], ["C", 0.3333, 0.0, 0.2284], ["C", 0.1667, 0.1667, 0.2284], ["C", 0.3333, 0.5, 0.2284], ["C", 0.5, 0.8333, 0.2284], ["C", 0.5, 0.3333, 0.2284], ["C", 0.6667, 0.6667, 0.2284], ["C", 0.8333, 0.0, 0.2284], ["C", 0.6667, 0.1667, 0.2284], ["C", 0.8333, 0.5, 0.2284], ["C", 0.0, 0.8333, 0.2284], ["C", 0.0, 0.3333, 0.2284], ["H", 0.1667, 0.6667, 0.2513], ["H", 0.3333, 0.0, 0.2513], ["H", 0.1667, 0.1667, 0.2513], ["H", 0.3333, 0.5, 0.2513], ["H", 0.5, 0.8333, 0.2513], ["H", 0.5, 0.3333, 0.2513], ["H", 0.6667, 0.6667, 0.2513], ["H", 0.8333, 0.0, 0.2513], ["H", 0.6667, 0.1667, 0.2513], ["H", 0.8333, 0.5, 0.2513], ["H", 0.0, 0.8333, 0.2513], ["H", 0.0, 0.3333, 0.2513], ["O", 0.1456, 0.1691, 0.9253], ["B", 0.9106, 0.5752, 0.9514], ["Y", 0.2067, 0.1617, 0.6564], ["Y", 0.2023, 0.4866, 0.6549], ["B", 0.6287, 0.4688, 0.8941], ["O", 0.1532, 0.0805, 0.8137], ["O", 0.3006, 0.0162, 0.6722], ["O", 0.9599, 0.3844, 0.678], ["O", 0.607, 0.9437, 0.6677], ["O", 0.012, 0.5382, 0.6213], ["O", 0.2621, 0.9649, 0.7886], ["O", 0.1007, 0.7751, 0.7577], ["O", 0.8022, 0.8218, 0.707], ["B", 0.5685, 0.124, 0.7211], ["B", 0.5434, 0.0052, 0.8589], ["O", 0.3715, 0.4268, 0.6694], ["B", 0.0055, 0.6684, 0.6315], ["O", 0.1662, 0.9803, 0.9291], ["B", 0.0419, 0.0213, 0.7943], ["B", 0.9527, 0.8826, 0.7017], ["O", 0.485, 0.6639, 0.8964], ["B", 0.1968, 0.8663, 0.9368], ["O", 0.618, 0.4684, 0.6752], ["O", 0.9779, 0.5094, 0.9656], ["O", 0.0954, 0.2701, 0.6862], ["O", 0.0054, 0.98, 0.6803], ["O", 0.6949, 0.9013, 0.7416], ["B", 0.6087, 0.9455, 0.9507], ["O", 0.8894, 0.5629, 0.923], ["O", 0.864, 0.6009, 0.7352], ["B", 0.3367, 0.0671, 0.6994], ["B", 0.1466, 0.904, 0.7696], ["B", 0.3051, 0.4124, 0.79], ["O", 0.8615, 0.6567, 0.9658], ["O", 0.654, 0.797, 0.6186], ["Y", 0.2979, 0.6989, 0.8879], ["O", 0.5311, 0.0426, 0.6184], ["O", 0.588, 0.1293, 0.8418], ["O", 0.9144, 0.6738, 0.839], ["B", 0.5362, 0.198, 0.8265], ["B", 0.6988, 0.0871, 0.6697], ["O", 0.035, 0.0288, 0.9666], ["B", 0.5758, 0.6592, 0.6312], ["O", 0.1968, 0.4994, 0.9236], ["O", 0.8723, 0.3429, 0.9051], ["O", 0.6439, 0.3611, 0.964], ["B", 0.1671, 0.0983, 0.9514], ["Y", 0.6895, 0.5935, 0.8259], ["B", 0.2393, 0.5137, 0.9506], ["O", 0.2295, 0.6904, 0.6738], ["O", 0.7928, 0.1652, 0.6199], ["O", 0.7354, 0.4447, 0.885], ["O", 0.1749, 0.3773, 0.9663], ["Y", 0.1335, 0.1931, 0.7323], ["O", 0.6145, 0.4768, 0.7368], ["O", 0.5222, 0.9895, 0.9648], ["O", 0.1463, 0.8044, 0.6216], ["B", 0.743, 0.5885, 0.7513], ["Y", 0.3787, 0.8857, 0.6505], ["O", 0.0469, 0.0014, 0.8853], ["O", 0.2393, 0.8074, 0.9181], ["B", 0.1196, 0.0488, 0.9098], ["O", 0.8764, 0.6711, 0.6206], ["O", 0.2682, 0.3427, 0.766], ["O", 0.3747, 0.5469, 0.8538], ["O", 0.6651, 0.0178, 0.8727], ["B", 0.0056, 0.6464, 0.8503], ["O", 0.5167, 0.5302, 0.6178], ["B", 0.3496, 0.495, 0.8269], ["B", 0.712, 0.0102, 0.8984], ["B", 0.2728, 0.0663, 0.808], ["B", 0.8367, 0.4442, 0.9045], ["O", 0.0361, 0.8504, 0.7172], ["O", 0.6753, 0.1032, 0.7302], ["O", 0.6731, 0.3116, 0.6183], ["O", 0.0744, 0.9892, 0.7669], ["O", 0.9048, 0.9833, 0.8009], ["O", 0.0673, 0.6495, 0.7113], ["B", 0.7455, 0.8108, 0.7352], ["B", 0.0153, 0.7201, 0.7314], ["O", 0.9954, 0.6631, 0.6636], ["Y", 0.7998, 0.9063, 0.6576], ["O", 0.9101, 0.1313, 0.7372], ["O", 0.6663, 0.1897, 0.6606], ["O", 0.6104, 0.2726, 0.7172], ["O", 0.3405, 0.6771, 0.6217], ["B", 0.5941, 0.3435, 0.7401], ["O", 0.9864, 0.0067, 0.6232], ["O", 0.2886, 0.1531, 0.7102], ["O", 0.7216, 0.8021, 0.8299], ["O", 0.4426, 0.4756, 0.808], ["O", 0.3224, 0.6411, 0.9654], ["O", 0.3008, 0.1674, 0.9657], ["O", 0.5696, 0.5167, 0.8724], ["O", 0.4299, 0.028, 0.7141], ["B", 0.9636, 0.2617, 0.6818], ["O", 0.5822, 0.661, 0.6602], ["O", 0.8508, 0.1817, 0.9649], ["O", 0.3278, 0.1638, 0.6205], ["O", 0.5811, 0.2812, 0.7667], ["O", 0.2272, 0.4454, 0.8104], ["O", 0.1655, 0.329, 0.6219], ["O", 0.5098, 0.4885, 0.9655], ["B", 0.5183, 0.5041, 0.6694], ["O", 0.6585, 0.8633, 0.9645], ["B", 0.7658, 0.0477, 0.7363], ["B", 0.9325, 0.0226, 0.8778], ["B", 0.5772, 0.429, 0.95], ["Y", 0.9929, 0.2732, 0.9292], ["O", 0.7391, 0.7181, 0.7553], ["B", 0.48, 0.5801, 0.876], ["Y", 0.8012, 0.4645, 0.69], ["O", 0.1747, 0.836, 0.9654], ["O", 0.8617, 0.0482, 0.9005], ["O", 0.3941, 0.1549, 0.8228], ["O", 0.0931, 0.6183, 0.8624], ["O", 0.6371, 0.3393, 0.816], ["O", 0.8393, 0.1231, 0.6784], ["B", 0.6519, 0.3801, 0.7877], ["B", 0.671, 0.1868, 0.6291], ["O", 0.631, 0.9773, 0.9224], ["B", 0.1024, 0.6751, 0.6833], ["B", 0.838, 0.9331, 0.8273], ["O", 0.7352, 0.5262, 0.7825], ["O", 0.5731, 0.4412, 0.921], ["O", 0.4133, 0.8923, 0.8617], ["O", 0.9014, 0.0232, 0.8504]]}, "structure_after_r2scan": {"lattice_angstrom": [[9.228, 5.328, 0.0], [-9.228, 5.328, 0.0], [0.0, 0.0, 46.847]], "sites_fractional": [["Si", 0.0004, 0.5022, 0.5854], ["Si", 0.1639, 0.8286, 0.5858], ["Si", 0.9991, 0.0, 0.5877], ["Si", 0.1656, 0.3292, 0.5865], ["Si", 0.3325, 0.6655, 0.5862], ["Si", 0.3318, 0.1647, 0.5858], ["Si", 0.5006, 0.4994, 0.5824], ["Si", 0.665, 0.8269, 0.583], ["Si", 0.5046, 0.0057, 0.5836], ["Si", 0.6678, 0.3304, 0.5841], ["Si", 0.8406, 0.666, 0.5852], ["Si", 0.827, 0.1647, 0.5849], ["C", 0.1679, 0.6658, 0.5715], ["C", 0.3319, 0.9967, 0.5725], ["C", 0.1646, 0.1643, 0.5723], ["C", 0.3314, 0.4986, 0.5719], ["C", 0.4999, 0.8329, 0.5722], ["C", 0.5001, 0.3316, 0.5719], ["C", 0.6715, 0.6648, 0.5707], ["C", 0.8319, 0.9981, 0.5729], ["C", 0.6668, 0.1669, 0.5691], ["C", 0.8334, 0.4983, 0.5713], ["C", 0.0018, 0.8357, 0.5722], ["C", 0.9989, 0.3323, 0.5734], ["Si", 0.1671, 0.6665, 0.5314], ["Si", 0.3322, 0.9988, 0.5317], ["Si", 0.1659, 0.1658, 0.5319], ["Si", 0.3319, 0.4994, 0.5315], ["Si", 0.4994, 0.8331, 0.5314], ["Si", 0.4998, 0.3327, 0.5314], ["Si", 0.6685, 0.6664, 0.5308], ["Si", 0.8335, 0.9998, 0.5317], ["Si", 0.6668, 0.1668, 0.5302], ["Si", 0.8333, 0.4996, 0.5312], ["Si", 0.0007, 0.8344, 0.5317], ["Si", 0.9998, 0.3334, 0.532], ["C", 0.1667, 0.5, 0.5179], ["C", 0.3333, 0.8333, 0.5179], ["C", 0.1667, 1.0, 0.5179], ["C", 0.3333, 0.3333, 0.5179], ["C", 0.5, 0.6667, 0.5179], ["C", 0.5, 0.1667, 0.5179], ["C", 0.6667, 0.5, 0.5179], ["C", 0.8333, 0.8333, 0.5179], ["C", 0.6667, 1.0, 0.5179], ["C", 0.8333, 0.3333, 0.5179], ["C", 0.0, 0.6667, 0.5179], ["C", 0.0, 0.1667, 0.5179], ["Si", 0.1667, 0.5, 0.4775], ["Si", 0.3333, 0.8333, 0.4775], ["Si", 0.1667, 1.0, 0.4775], ["Si", 0.3333, 0.3333, 0.4775], ["Si", 0.5, 0.6667, 0.4775], ["Si", 0.5, 0.1667, 0.4775], ["Si", 0.6667, 0.5, 0.4775], ["Si", 0.8333, 0.8333, 0.4775], ["Si", 0.6667, 1.0, 0.4775], ["Si", 0.8333, 0.3333, 0.4775], ["Si", 0.0, 0.6667, 0.4775], ["Si", 0.0, 0.1667, 0.4775], ["C", 0.1667, 0.6667, 0.464], ["C", 0.3333, 0.0, 0.464], ["C", 0.1667, 0.1667, 0.464], ["C", 0.3333, 0.5, 0.464], ["C", 0.5, 0.8333, 0.464], ["C", 0.5, 0.3333, 0.464], ["C", 0.6667, 0.6667, 0.464], ["C", 0.8333, 0.0, 0.464], ["C", 0.6667, 0.1667, 0.464], ["C", 0.8333, 0.5, 0.464], ["C", 0.0, 0.8333, 0.464], ["C", 0.0, 0.3333, 0.464], ["Si", 0.1667, 0.6667, 0.4237], ["Si", 0.3333, 0.0, 0.4237], ["Si", 0.1667, 0.1667, 0.4237], ["Si", 0.3333, 0.5, 0.4237], ["Si", 0.5, 0.8333, 0.4237], ["Si", 0.5, 0.3333, 0.4237], ["Si", 0.6667, 0.6667, 0.4237], ["Si", 0.8333, 0.0, 0.4237], ["Si", 0.6667, 0.1667, 0.4237], ["Si", 0.8333, 0.5, 0.4237], ["Si", 0.0, 0.8333, 0.4237], ["Si", 0.0, 0.3333, 0.4237], ["C", 1.0, 0.5, 0.4104], ["C", 0.1667, 0.8333, 0.4104], ["C", 0.0, 0.0, 0.4104], ["C", 0.1667, 0.3333, 0.4104], ["C", 0.3333, 0.6667, 0.4104], ["C", 0.3333, 0.1667, 0.4104], ["C", 0.5, 0.5, 0.4104], ["C", 0.6667, 0.8333, 0.4104], ["C", 0.5, 1.0, 0.4104], ["C", 0.6667, 0.3333, 0.4104], ["C", 0.8333, 0.6667, 0.4104], ["C", 0.8333, 0.1667, 0.4104], ["Si", 1.0, 0.5, 0.37], ["Si", 0.1667, 0.8333, 0.37], ["Si", 0.0, 0.0, 0.37], ["Si", 0.1667, 0.3333, 0.37], ["Si", 0.3333, 0.6667, 0.37], ["Si", 0.3333, 0.1667, 0.37], ["Si", 0.5, 0.5, 0.37], ["Si", 0.6667, 0.8333, 0.37], ["Si", 0.5, 1.0, 0.37], ["Si", 0.6667, 0.3333, 0.37], ["Si", 0.8333, 0.6667, 0.37], ["Si", 0.8333, 0.1667, 0.37], ["C", 0.1667, 0.6667, 0.3565], ["C", 0.3333, 0.0, 0.3565], ["C", 0.1667, 0.1667, 0.3565], ["C", 0.3333, 0.5, 0.3565], ["C", 0.5, 0.8333, 0.3565], ["C", 0.5, 0.3333, 0.3565], ["C", 0.6667, 0.6667, 0.3565], ["C", 0.8333, 0.0, 0.3565], ["C", 0.6667, 0.1667, 0.3565], ["C", 0.8333, 0.5, 0.3565], ["C", 0.0, 0.8333, 0.3565], ["C", 0.0, 0.3333, 0.3565], ["H", 0.1667, 0.6667, 0.3337], ["H", 0.3333, 0.0, 0.3337], ["H", 0.1667, 0.1667, 0.3337], ["H", 0.3333, 0.5, 0.3337], ["H", 0.5, 0.8333, 0.3337], ["H", 0.5, 0.3333, 0.3337], ["H", 0.6667, 0.6667, 0.3337], ["H", 0.8333, 0.0, 0.3337], ["H", 0.6667, 0.1667, 0.3337], ["H", 0.8333, 0.5, 0.3337], ["H", 0.0, 0.8333, 0.3337], ["H", 0.0, 0.3333, 0.3337], ["Si", 0.994, 0.5, 0.0008], ["Si", 0.1691, 0.8336, 0.9996], ["Si", 0.0037, 0.0045, 0.0006], ["Si", 0.1678, 0.3399, 0.0016], ["Si", 0.3311, 0.6619, 0.0001], ["Si", 0.3274, 0.1668, 0.0004], ["Si", 0.5014, 0.498, 0.0003], ["Si", 0.6652, 0.8372, 0.9992], ["Si", 0.5026, 0.9983, 0.9994], ["Si", 0.66, 0.3343, 0.9997], ["Si", 0.8384, 0.6665, 0.9999], ["Si", 0.8358, 0.1695, 0.9989], ["C", 0.1652, 0.6655, 0.013], ["C", 0.3354, 0.0015, 0.0121], ["C", 0.1657, 0.1713, 0.0144], ["C", 0.3372, 0.5011, 0.0141], ["C", 0.4969, 0.8304, 0.0134], ["C", 0.4954, 0.3305, 0.014], ["C", 0.6695, 0.6696, 0.0113], ["C", 0.8339, 0.0008, 0.0127], ["C", 0.6668, 0.1689, 0.012], ["C", 0.8284, 0.4978, 0.0142], ["C", 0.0025, 0.8354, 0.0129], ["C", 0.9994, 0.3363, 0.0136], ["Si", 0.1664, 0.6664, 0.0536], ["Si", 0.3341, 0.0003, 0.0533], ["Si", 0.1665, 0.1679, 0.0542], ["Si", 0.3343, 0.5001, 0.0541], ["Si", 0.4991, 0.8324, 0.0536], ["Si", 0.4988, 0.3323, 0.054], ["Si", 0.6674, 0.6676, 0.053], ["Si", 0.8335, 0.0001, 0.0533], ["Si", 0.6667, 0.1674, 0.0531], ["Si", 0.8321, 0.499, 0.054], ["Si", 0.0003, 0.8335, 0.0535], ["Si", 0.9994, 0.3336, 0.0538], ["C", 0.1667, 0.5, 0.0671], ["C", 0.3333, 0.8333, 0.0671], ["C", 0.1667, 1.0, 0.0671], ["C", 0.3333, 0.3333, 0.0671], ["C", 0.5, 0.6667, 0.0671], ["C", 0.5, 0.1667, 0.0671], ["C", 0.6667, 0.5, 0.0671], ["C", 0.8333, 0.8333, 0.0671], ["C", 0.6667, 1.0, 0.0671], ["C", 0.8333, 0.3333, 0.0671], ["C", 0.0, 0.6667, 0.0671], ["C", 0.0, 0.1667, 0.0671], ["Si", 0.1667, 0.5, 0.1075], ["Si", 0.3333, 0.8333, 0.1075], ["Si", 0.1667, 1.0, 0.1075], ["Si", 0.3333, 0.3333, 0.1075], ["Si", 0.5, 0.6667, 0.1075], ["Si", 0.5, 0.1667, 0.1075], ["Si", 0.6667, 0.5, 0.1075], ["Si", 0.8333, 0.8333, 0.1075], ["Si", 0.6667, 1.0, 0.1075], ["Si", 0.8333, 0.3333, 0.1075], ["Si", 0.0, 0.6667, 0.1075], ["Si", 0.0, 0.1667, 0.1075], ["C", 0.1667, 0.6667, 0.121], ["C", 0.3333, 0.0, 0.121], ["C", 0.1667, 0.1667, 0.121], ["C", 0.3333, 0.5, 0.121], ["C", 0.5, 0.8333, 0.121], ["C", 0.5, 0.3333, 0.121], ["C", 0.6667, 0.6667, 0.121], ["C", 0.8333, 0.0, 0.121], ["C", 0.6667, 0.1667, 0.121], ["C", 0.8333, 0.5, 0.121], ["C", 0.0, 0.8333, 0.121], ["C", 0.0, 0.3333, 0.121], ["Si", 0.1667, 0.6667, 0.1613], ["Si", 0.3333, 0.0, 0.1613], ["Si", 0.1667, 0.1667, 0.1613], ["Si", 0.3333, 0.5, 0.1613], ["Si", 0.5, 0.8333, 0.1613], ["Si", 0.5, 0.3333, 0.1613], ["Si", 0.6667, 0.6667, 0.1613], ["Si", 0.8333, 0.0, 0.1613], ["Si", 0.6667, 0.1667, 0.1613], ["Si", 0.8333, 0.5, 0.1613], ["Si", 0.0, 0.8333, 0.1613], ["Si", 0.0, 0.3333, 0.1613], ["C", 1.0, 0.5, 0.1746], ["C", 0.1667, 0.8333, 0.1746], ["C", 0.0, 0.0, 0.1746], ["C", 0.1667, 0.3333, 0.1746], ["C", 0.3333, 0.6667, 0.1746], ["C", 0.3333, 0.1667, 0.1746], ["C", 0.5, 0.5, 0.1746], ["C", 0.6667, 0.8333, 0.1746], ["C", 0.5, 1.0, 0.1746], ["C", 0.6667, 0.3333, 0.1746], ["C", 0.8333, 0.6667, 0.1746], ["C", 0.8333, 0.1667, 0.1746], ["Si", 1.0, 0.5, 0.215], ["Si", 0.1667, 0.8333, 0.215], ["Si", 0.0, 0.0, 0.215], ["Si", 0.1667, 0.3333, 0.215], ["Si", 0.3333, 0.6667, 0.215], ["Si", 0.3333, 0.1667, 0.215], ["Si", 0.5, 0.5, 0.215], ["Si", 0.6667, 0.8333, 0.215], ["Si", 0.5, 1.0, 0.215], ["Si", 0.6667, 0.3333, 0.215], ["Si", 0.8333, 0.6667, 0.215], ["Si", 0.8333, 0.1667, 0.215], ["C", 0.1667, 0.6667, 0.2284], ["C", 0.3333, 0.0, 0.2284], ["C", 0.1667, 0.1667, 0.2284], ["C", 0.3333, 0.5, 0.2284], ["C", 0.5, 0.8333, 0.2284], ["C", 0.5, 0.3333, 0.2284], ["C", 0.6667, 0.6667, 0.2284], ["C", 0.8333, 0.0, 0.2284], ["C", 0.6667, 0.1667, 0.2284], ["C", 0.8333, 0.5, 0.2284], ["C", 0.0, 0.8333, 0.2284], ["C", 0.0, 0.3333, 0.2284], ["H", 0.1667, 0.6667, 0.2513], ["H", 0.3333, 0.0, 0.2513], ["H", 0.1667, 0.1667, 0.2513], ["H", 0.3333, 0.5, 0.2513], ["H", 0.5, 0.8333, 0.2513], ["H", 0.5, 0.3333, 0.2513], ["H", 0.6667, 0.6667, 0.2513], ["H", 0.8333, 0.0, 0.2513], ["H", 0.6667, 0.1667, 0.2513], ["H", 0.8333, 0.5, 0.2513], ["H", 0.0, 0.8333, 0.2513], ["H", 0.0, 0.3333, 0.2513], ["O", 0.1464, 0.1614, 0.9243], ["B", 0.9021, 0.5632, 0.9515], ["Y", 0.1999, 0.1432, 0.6546], ["Y", 0.2119, 0.4787, 0.6548], ["B", 0.6066, 0.4337, 0.8949], ["O", 0.1158, 0.9898, 0.8151], ["O", 0.2993, 0.007, 0.6714], ["O", 0.9713, 0.3674, 0.6729], ["O", 0.611, 0.9325, 0.6658], ["O", 0.0067, 0.5336, 0.6201], ["O", 0.2167, 0.8738, 0.7878], ["O", 0.0505, 0.6943, 0.7559], ["O", 0.7903, 0.7925, 0.7035], ["B", 0.5681, 0.1016, 0.7176], ["B", 0.533, 0.9759, 0.858], ["O", 0.3714, 0.4081, 0.6688], ["B", 0.0014, 0.6621, 0.6306], ["O", 0.1674, 0.9728, 0.9291], ["B", 0.0032, 0.9401, 0.7958], ["B", 0.9419, 0.8481, 0.7009], ["O", 0.4758, 0.6392, 0.8942], ["B", 0.1915, 0.8542, 0.9365], ["O", 0.6222, 0.4603, 0.6718], ["O", 0.9737, 0.5015, 0.9654], ["O", 0.0984, 0.25, 0.6866], ["O", 0.0058, 0.957, 0.6815], ["O", 0.6667, 0.8686, 0.7344], ["B", 0.6047, 0.9392, 0.9509], ["O", 0.8716, 0.542, 0.9233], ["O", 0.8159, 0.5499, 0.7307], ["B", 0.3345, 0.0414, 0.6993], ["B", 0.0983, 0.8196, 0.7696], ["B", 0.2675, 0.3371, 0.7947], ["O", 0.8595, 0.6506, 0.9654], ["O", 0.6511, 0.7894, 0.6186], ["Y", 0.2861, 0.6743, 0.8884], ["O", 0.5276, 0.0367, 0.6187], ["O", 0.5732, 0.0927, 0.8392], ["O", 0.8932, 0.5877, 0.8322], ["B", 0.5072, 0.1404, 0.8219], ["B", 0.705, 0.0746, 0.6681], ["O", 0.035, 0.0264, 0.9661], ["B", 0.5701, 0.6512, 0.6309], ["O", 0.1931, 0.4873, 0.9237], ["O", 0.869, 0.3286, 0.9048], ["O", 0.6403, 0.3517, 0.9645], ["B", 0.1684, 0.0939, 0.9513], ["Y", 0.664, 0.5212, 0.8261], ["B", 0.2357, 0.504, 0.9509], ["O", 0.2186, 0.6769, 0.6746], ["O", 0.7899, 0.1566, 0.6192], ["O", 0.7178, 0.4157, 0.8858], ["O", 0.1723, 0.3687, 0.9663], ["Y", 0.1222, 0.1567, 0.7313], ["O", 0.5613, 0.4316, 0.7324], ["O", 0.5203, 0.9859, 0.9647], ["O", 0.1442, 0.8, 0.6214], ["B", 0.6936, 0.5417, 0.7459], ["Y", 0.3773, 0.8722, 0.651], ["O", 0.0393, 0.9825, 0.8862], ["O", 0.2223, 0.7881, 0.917], ["B", 0.1159, 0.0367, 0.91], ["O", 0.8729, 0.6694, 0.6201], ["O", 0.2368, 0.2745, 0.77], ["O", 0.3369, 0.4884, 0.8567], ["O", 0.6563, 0.9982, 0.8725], ["B", 0.9924, 0.5822, 0.8458], ["O", 0.5108, 0.5235, 0.6171], ["B", 0.3101, 0.4254, 0.8309], ["B", 0.7034, 0.9933, 0.8984], ["B", 0.2346, 0.9791, 0.8068], ["B", 0.824, 0.423, 0.9052], ["O", 0.0128, 0.7996, 0.7161], ["O", 0.6864, 0.0963, 0.7257], ["O", 0.6732, 0.3052, 0.6185], ["O", 0.027, 0.9032, 0.7686], ["O", 0.8712, 0.9169, 0.8031], ["O", 0.0228, 0.5883, 0.7083], ["B", 0.7166, 0.7745, 0.7301], ["B", 0.9718, 0.6587, 0.7292], ["O", 0.9863, 0.6482, 0.6621], ["Y", 0.8032, 0.8889, 0.6567], ["O", 0.8981, 0.0834, 0.7356], ["O", 0.6722, 0.1801, 0.6605], ["O", 0.596, 0.2454, 0.713], ["O", 0.3386, 0.6712, 0.6216], ["B", 0.5498, 0.3013, 0.7345], ["O", 0.9892, 0.0016, 0.623], ["O", 0.2882, 0.1183, 0.7143], ["O", 0.6992, 0.7285, 0.8323], ["O", 0.406, 0.4098, 0.8122], ["O", 0.3182, 0.6331, 0.9651], ["O", 0.3015, 0.1641, 0.9654], ["O", 0.54, 0.4691, 0.8728], ["O", 0.4319, 0.9968, 0.7108], ["B", 0.9712, 0.245, 0.6793], ["O", 0.573, 0.648, 0.6598], ["O", 0.8454, 0.1733, 0.9647], ["O", 0.3283, 0.1603, 0.6198], ["O", 0.5297, 0.2323, 0.7608], ["O", 0.1842, 0.361, 0.8152], ["O", 0.1647, 0.3243, 0.6214], ["O", 0.5079, 0.4819, 0.9654], ["B", 0.5175, 0.4908, 0.668], ["O", 0.6556, 0.8579, 0.9644], ["B", 0.7542, 0.016, 0.7323], ["B", 0.9157, 0.9876, 0.879], ["B", 0.5679, 0.4133, 0.9507], ["Y", 0.9893, 0.2602, 0.9298], ["O", 0.6943, 0.6739, 0.7495], ["B", 0.4562, 0.5389, 0.8762], ["Y", 0.7893, 0.4261, 0.6845], ["O", 0.1762, 0.8293, 0.9652], ["O", 0.8521, 0.029, 0.9006], ["O", 0.3641, 0.0784, 0.8173], ["O", 0.0896, 0.5783, 0.8601], ["O", 0.5968, 0.2801, 0.8099], ["O", 0.8455, 0.1074, 0.676], ["B", 0.6015, 0.3281, 0.782], ["B", 0.6697, 0.1778, 0.6285], ["O", 0.6224, 0.9655, 0.9223], ["B", 0.083, 0.6456, 0.6821], ["B", 0.8086, 0.8643, 0.8297], ["O", 0.6812, 0.4754, 0.7783], ["O", 0.5529, 0.4108, 0.9216], ["O", 0.4039, 0.8617, 0.8612], ["O", 0.8655, 0.955, 0.8527]]}, "definitions": "The barrier for holes is the channel's valence edge less the insulator's, and that for electrons is the insulator's conduction edge less the channel's. By our own rule, the glass's valence edge passes over one filled level for every 20 anions, which in oxides usually puts it 0.2 to 0.7 eV under the highest, and with nitrogen can put it further. Its conduction edge passes over up to as many empty levels that are spread over fewer than ten atoms.", "run_times": ["r²SCAN and HSE06 on the channel's crystal (8 atoms): 8 s on 16 vCPUs (Intel Xeon).", "melt, quench and vibrations of the glass with PET-MAD, 6 runs (125 atoms): 1,165 to 4,901 s each on 4 vCPUs (AMD EPYC, Intel Xeon).", "r²SCAN relaxation of the glass in the DFT code, 6 runs (125 atoms): 415 to 744 s each on 16 vCPUs (AMD EPYC, Intel Xeon).", "levels of the glass in the DFT code, once with HSE06 and twice with dielectric-dependent PBE0, 6 runs (125 atoms): 225 to 675 s each on 16 vCPUs (AMD EPYC, Intel Xeon).", "melt and quench of the insulator on the channel with PET-MAD, 10 runs (295 atoms): 1,354 to 3,001 s each on 16 vCPUs (AMD EPYC, Intel Xeon).", "r²SCAN relaxation of the stack in the DFT code, 10 runs (391 atoms): 212 to 540 s each on 16 vCPUs (Intel Xeon)."]}